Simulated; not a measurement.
{"formula": "Lu2(CN2)3", "space_group": "R32", "property": "second-order optical susceptibility", "method": {"name": "r²SCAN perturbation theory to third order, for the electrons at low frequency with the ions held", "program": "The DFT code, with our own scripts for the figures over directions", "known_error": "In our tests on 17 crystals with gaps over 1.5 eV in r²SCAN, a main entry was typically 15% from the one measured with infrared light and at worst 3 times it, in NaNO₂, and small entries were far rougher."}, "notes": ["The response has local fields but no excitons, and keeps r²SCAN's own gap, which is about 4.2 eV on its k-mesh, though a mesh can miss the band edges.", "d is half of χ⁽²⁾, in Voigt's notation with x along a and z along c. Symmetry, and Kleinman's at low frequency, gives the entries that aren't listed, and all change sign in the inverted crystal.", "A powder's d is Kurtz and Perry's root mean square over orientations, which ignores phase matching. The largest d is a size, without its sign.", "Miller's ratio is the powder's d over the cube of the mean linear susceptibility.", "The remaining notes are on the crystal's structure and ground state.", "A real form can lie above another if it is made at high pressure or temperature. DFT can also misrank two forms, as r²SCAN puts rutile above anatase, and hcp Co above bcc.", "The gap in r²SCAN is typically 20 to 30% too narrow, by our tests."], "values": {"powder_d_pm_per_V": 2.53, "largest_d_with_pump_and_harmonic_polarised_alike_pm_per_V": 3.67, "light_polarised_for_that_d": "along a", "d_pm_per_V": {"d11": 3.67}, "refractive_indices_for_light_polarised": {"across c": 1.694, "along c": 2.282}, "miller_ratio_pm_per_V": 0.136}, "structure": {"cell": {"a": 6.223, "c": 14.921}, "sites": [["Lu", "6c", 0, 0, 0.173], ["C", "9d", 0.2865, 0, 0], ["N", "18f", 0.0059, 0.4287, 0.5915]], "relaxed_in": "r²SCAN", "starting_structure": "a calculated one from the Materials Project"}, "ground_state": {"method": "r²SCAN", "program": "dft", "energy_above_hull_meV_per_atom": 47, "magnetic_order": "none"}, "notes_on_the_results": {"notes": ["The remaining notes are on the crystal's structure and ground state.", "The crystal lies 47 meV per atom above another structure of this formula, a measured one (COD 4306067) in space group R-3c."]}, "run_times": {"this_property": ["r²SCAN DFPT Raman tensors and χ⁽²⁾ with their ground state (11 atoms, 3×3×3 k-mesh, further k-points of its own for the field's response): 28 s on 16 vCPUs (Intel Xeon)."]}}